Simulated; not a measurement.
{"material": "amorphous SiO₂/largely crystalline HfO₂ with an oxide layer of Be", "family": "dipole layers between amorphous silica and largely crystalline hafnia", "design": {"dopant": "Be", "codopant": null, "share": 50}, "added_cations_1e14_per_cm2": {"Be": 7.26}, "method": "Learned potentials made this structure. NEP89 quenched the two films, and PET-MAD relaxed them, and then, with every mass set to 25 u, melted the middle of the stack at 5000 K, held it at 3200 K for 4.5 ps, cooled it to 1400 K in 9 ps and then to 100 K, and relaxed it. r²SCAN at 500 eV (PAW, Γ point, dipole correction) then relaxed it for up to 12 steps, towards 0.12 eV/Å. Atoms tagged 0 stayed where the potentials put them, and those tagged 2 moved as one body. The undoped stacks' and crystalline oxides' values were calculated beforehand in the DFT code, with the same PAW files. A threshold shift is the vacuum step of a blank, which is the same stack with a layer of HfO₂, less this stack's.", "check_against_measurements": "This method missed its check: for six elements, differences between mean shifts were 0.32 V off, where 0.25 was allowed and predicting no change gives 0.44. That supports a large change's direction, and not its size. The other quantities are unchecked. No measured shift was compared for Be.", "limits": "There is no silicon channel, gate metal or fixed charge, and the layer was put at the interface by hand. The potentials have no explicit long-range electrostatics. PET-MAD's energies favour large dipoles more than r²SCAN's do, so it probably exaggerates differences between layers. The slab's free faces can set its gap. The melt's height is fixed by an assumed volume for each oxide, which the added thickness mostly repeats.", "note": "This is one small glass. Its step scatters from glass to glass by 0.6 to 1.2 V, depending on the layer, so only the mean of many is a prediction. A state's shares are as the DFT code divides it among the atoms, and another division would give other shares.", "zero_of_the_shifts": "The blank only adds HfO₂ to HfO₂, which should shift nothing, yet its vacuum step lies 0.26 ± 0.05 V from that of the stack with no layer, for an unknown cause. So the zero of these shifts is unsure by about that much, and those from the blank were mostly more negative than the measured ones.", "threshold_shift_of_all_cells_V": {"mean": 0.151, "standard_error": 0.078, "cells": 127, "mean_from_the_stack_with_no_layer": 0.411}, "r2SCAN": {"vacuum_step_hafnia_less_silica_eV": -2.176, "slab_gap_eV": 4.033, "highest_filled_state_shares": {"Si": 0.03, "O": 0.94, "Hf": 0.0, "Be": 0.03}, "lowest_empty_state_shares": {"Si": 0.0, "O": 0.4, "Hf": 0.6, "Be": 0.0}, "threshold_shift_V": 0.202, "largest_force_left_eV_per_angstrom": 0.053, "dopants": {"Be": {"effective_coordination_number": 3.09, "oxygen_bond_angstrom": 1.586, "share_of_its_oxygens_on_Si": 0.7, "share_of_its_oxygens_on_Hf": 0.45}}, "Si_O_Si_bridges": 41, "oxygens_on_one_Si": 14, "O_O_bonds": 0}, "structure_from_the_learned_potentials": {"cell_angstrom": [10.5, 10.5, 28.0], "elements": "Si Si O O O Si O Si Si O O Si O O Si O O O O O O Si O O Si Si Si Si O O O Si O O O O Si O Si O O O O O Si O O O Si O O Si O Si O O Si O O O Si O Si O O O O O Si O Si O O O O Hf O Hf O Hf O O Hf O Hf Hf O O Hf O O O Hf O Hf O Hf O O O Hf O Hf O Hf Hf O Hf O O O O O O O O O O O O Hf O O O O Hf Hf O O Hf O O O Hf Hf Hf O Hf O O Hf O O O O Be Be O Be O Be O Be Be O O Be Be O O", "tags": "0110110001000111101101101011110110011101111111001001001110100000110001002121111122221222211212122111112211122121112121212212121212222122211122111111111111111111", "positions_angstrom": [[5.265, 9.789, 6.406], [7.469, 5.838, 9.436], [2.16, 4.198, 12.642], [4.364, 3.748, 6.811], [8.507, 5.314, 10.578], [1.487, 5.631, 12.651], [2.082, 4.79, 7.462], [4.171, 7.804, 8.419], [0.012, 1.104, 7.133], [4.048, 8.188, 14.19], [4.382, 6.175, 8.139], [0.307, 8.926, 6.141], [2.952, 1.602, 7.616], [8.946, 1.818, 12.958], [9.736, 9.29, 11.042], [5.664, 0.96, 14.982], [5.347, 7.79, 12.15], [5.263, 8.869, 7.784], [0.818, 9.312, 10.766], [0.832, 1.124, 11.914], [6.665, 4.502, 8.932], [4.218, 7.032, 12.997], [1.809, 2.93, 9.337], [0.81, 10.486, 6.245], [9.808, 1.671, 11.67], [8.231, 9.89, 6.378], [9.378, 9.41, 14.082], [5.759, 8.292, 10.675], [4.172, 2.923, 13.553], [2.586, 9.694, 12.602], [0.596, 0.721, 8.631], [7.233, 0.488, 15.344], [9.935, 3.095, 10.968], [3.448, 6.298, 5.77], [4.139, 8.991, 5.48], [6.535, 9.693, 10.643], [2.738, 9.184, 14.142], [7.173, 2.026, 10.419], [2.056, 1.378, 8.949], [0.697, 5.864, 14.138], [9.163, 8.258, 9.976], [7.162, 10.107, 16.768], [6.543, 7.022, 10.016], [2.666, 6.784, 12.495], [9.974, 4.635, 10.508], [6.475, 3.34, 13.661], [1.498, 8.148, 5.35], [10.365, 4.466, 8.938], [1.799, 10.426, 11.398], [6.758, 9.815, 5.72], [2.825, 8.132, 7.561], [6.193, 3.182, 9.874], [8.307, 6.558, 8.231], [2.994, 7.885, 5.953], [4.258, 8.214, 9.959], [2.709, 0.532, 10.18], [5.259, 4.027, 12.805], [8.932, 0.849, 6.77], [9.45, 8.852, 12.559], [9.318, 9.075, 5.452], [3.603, 5.219, 7.031], [0.397, 2.699, 7.022], [4.455, 2.186, 7.418], [5.073, 0.924, 6.58], [5.41, 3.855, 11.194], [0.432, 5.622, 11.397], [5.297, 2.321, 8.816], [10.45, 8.149, 7.56], [1.056, 3.74, 8.131], [4.834, 5.534, 13.285], [9.045, 8.014, 8.389], [8.076, 9.159, 7.811], [2.08, 5.615, 22.59], [1.866, 3.574, 15.098], [9.076, 5.615, 22.586], [9.178, 8.343, 17.2], [8.298, 1.713, 15.395], [3.78, 5.91, 18.535], [9.165, 6.984, 18.666], [7.372, 0.708, 18.588], [9.069, 2.806, 22.646], [2.075, 0.364, 22.596], [0.327, 1.656, 22.224], [0.331, 0.403, 20.64], [8.839, 3.291, 16.883], [9.082, 9.494, 21.126], [9.081, 0.366, 22.598], [0.326, 3.129, 20.838], [3.828, 6.905, 22.222], [9.518, 8.103, 15.081], [5.57, 4.553, 19.027], [5.577, 8.055, 22.649], [7.352, 5.918, 18.515], [5.573, 0.364, 22.582], [2.055, 8.358, 17.238], [7.336, 0.398, 20.64], [2.079, 4.242, 21.119], [8.994, 4.493, 18.91], [0.292, 4.226, 17.091], [0.946, 1.504, 16.564], [5.481, 3.299, 17.498], [5.676, 9.756, 18.976], [9.073, 4.24, 21.12], [7.314, 5.651, 20.64], [0.319, 5.685, 18.501], [3.809, 0.665, 18.565], [9.553, 3.738, 14.969], [5.571, 4.244, 21.123], [2.08, 2.807, 22.647], [5.572, 7.022, 18.825], [2.078, 8.057, 22.648], [9.066, 0.334, 10.84], [0.344, 9.566, 17.13], [3.92, 1.952, 16.762], [7.332, 8.375, 20.837], [9.254, 1.758, 18.31], [5.573, 5.613, 22.601], [2.203, 9.705, 18.881], [3.816, 0.396, 20.635], [7.832, 9.927, 14.291], [5.578, 9.486, 21.119], [5.57, 2.805, 22.647], [2.082, 4.492, 18.94], [3.829, 8.371, 20.829], [8.933, 9.739, 18.861], [3.823, 1.655, 22.216], [2.115, 3.197, 17.107], [3.825, 3.119, 20.822], [5.425, 1.82, 18.936], [7.327, 6.904, 22.224], [0.331, 8.375, 20.827], [0.332, 5.652, 20.635], [7.32, 3.125, 20.828], [0.421, 0.624, 18.408], [0.331, 6.908, 22.218], [2.079, 9.493, 21.121], [3.832, 5.648, 20.638], [5.568, 8.468, 17.414], [2.12, 1.805, 18.732], [0.405, 6.998, 16.783], [7.323, 1.658, 22.218], [9.083, 8.055, 22.65], [2.005, 6.993, 18.715], [3.871, 7.38, 17.029], [2.736, 0.146, 14.954], [5.489, 2.267, 14.133], [8.843, 2.579, 14.212], [7.298, 7.481, 17.018], [1.1, 0.569, 15.325], [7.093, 2.192, 17.282], [0.484, 4.378, 14.89], [1.699, 8.284, 15.041], [7.338, 0.51, 10.569], [2.71, 3.465, 13.812], [4.106, 9.93, 16.91], [0.039, 10.447, 14.443], [4.06, 0.618, 15.805], [0.442, 7.217, 15.075], [3.827, 4.507, 17.06], [7.198, 4.609, 16.959]]}, "structure_after_r2SCAN": {"cell_angstrom": [10.5, 10.5, 28.0], "elements": "Si Si O O O Si O Si Si O O Si O O Si O O O O O O Si O O Si Si Si Si O O O Si O O O O Si O Si O O O O O Si O O O Si O O Si O Si O O Si O O O Si O Si O O O O O Si O Si O O O O Hf O Hf O Hf O O Hf O Hf Hf O O Hf O O O Hf O Hf O Hf O O O Hf O Hf O Hf Hf O Hf O O O O O O O O O O O O Hf O O O O Hf Hf O O Hf O O O Hf Hf Hf O Hf O O Hf O O O O Be Be O Be O Be O Be Be O O Be Be O O", "tags": "0110110001000111101101101011110110011101111111001001001110100000110001002121111122221222211212122111112211122121112121212212121212222122211122111111111111111111", "positions_angstrom": [[5.265, 9.789, 6.406], [7.486, 5.825, 9.433], [2.169, 4.047, 12.619], [4.364, 3.748, 6.811], [8.511, 5.273, 10.579], [1.513, 5.483, 12.637], [2.082, 4.79, 7.462], [4.171, 7.804, 8.419], [0.012, 1.104, 7.133], [4.052, 8.058, 14.185], [4.382, 6.175, 8.139], [0.307, 8.926, 6.141], [2.952, 1.602, 7.616], [8.929, 1.726, 12.93], [9.761, 9.24, 11.024], [5.65, 0.783, 14.946], [5.35, 7.689, 12.149], [5.263, 8.869, 7.784], [0.838, 9.264, 10.726], [0.839, 1.05, 11.934], [6.665, 4.502, 8.932], [4.248, 6.901, 12.997], [1.812, 2.93, 9.338], [0.81, 10.486, 6.245], [9.822, 1.608, 11.661], [8.231, 9.89, 6.378], [9.379, 9.243, 14.054], [5.764, 8.254, 10.691], [4.194, 2.796, 13.526], [2.586, 9.584, 12.574], [0.596, 0.721, 8.631], [7.213, 0.293, 15.295], [9.945, 3.038, 10.966], [3.448, 6.298, 5.77], [4.139, 8.991, 5.48], [6.537, 9.661, 10.698], [2.72, 9.023, 14.1], [7.212, 1.984, 10.356], [2.056, 1.378, 8.949], [0.713, 5.671, 14.121], [9.162, 8.218, 9.973], [7.154, 9.894, 16.707], [6.559, 7.0, 10.027], [2.696, 6.635, 12.504], [9.973, 4.582, 10.506], [6.5, 3.175, 13.675], [1.498, 8.148, 5.35], [10.365, 4.466, 8.938], [1.813, 10.367, 11.379], [6.758, 9.815, 5.72], [2.825, 8.132, 7.561], [6.226, 3.156, 9.855], [8.307, 6.558, 8.231], [2.994, 7.885, 5.953], [4.267, 8.201, 9.965], [2.712, 0.525, 10.183], [5.306, 3.908, 12.821], [8.932, 0.849, 6.77], [9.489, 8.737, 12.523], [9.318, 9.075, 5.452], [3.603, 5.219, 7.031], [0.397, 2.699, 7.022], [4.455, 2.186, 7.418], [5.073, 0.924, 6.58], [5.464, 3.786, 11.21], [0.453, 5.536, 11.401], [5.297, 2.321, 8.816], [10.45, 8.149, 7.56], [1.056, 3.74, 8.131], [4.885, 5.416, 13.316], [9.045, 8.014, 8.389], [8.076, 9.159, 7.811], [2.085, 5.31, 22.544], [1.862, 3.355, 15.062], [9.081, 5.31, 22.54], [9.186, 8.081, 17.158], [8.243, 1.546, 15.358], [3.786, 5.636, 18.492], [9.178, 6.704, 18.614], [7.384, 0.427, 18.553], [9.074, 2.5, 22.6], [2.08, 0.059, 22.55], [0.332, 1.351, 22.178], [0.336, 0.098, 20.594], [8.857, 3.042, 16.875], [9.088, 9.188, 21.08], [9.086, 0.061, 22.551], [0.331, 2.824, 20.791], [3.833, 6.599, 22.176], [9.519, 7.918, 15.032], [5.577, 4.267, 18.989], [5.582, 7.749, 22.603], [7.357, 5.649, 18.464], [5.578, 0.059, 22.536], [2.053, 8.086, 17.19], [7.341, 0.092, 20.593], [2.084, 3.937, 21.072], [8.988, 4.208, 18.87], [0.309, 3.963, 17.093], [0.938, 1.275, 16.549], [5.494, 3.019, 17.464], [5.678, 9.457, 18.931], [9.078, 3.935, 21.074], [7.319, 5.346, 20.594], [0.329, 5.426, 18.464], [3.814, 0.386, 18.52], [9.55, 3.561, 14.966], [5.576, 3.939, 21.076], [2.085, 2.501, 22.6], [5.575, 6.742, 18.77], [2.083, 7.752, 22.602], [9.088, 0.275, 10.828], [0.353, 9.305, 17.118], [3.91, 1.695, 16.736], [7.337, 8.07, 20.791], [9.279, 1.468, 18.296], [5.578, 5.307, 22.554], [2.232, 9.417, 18.835], [3.821, 0.09, 20.588], [7.826, 9.752, 14.233], [5.584, 9.181, 21.073], [5.576, 2.5, 22.6], [2.102, 4.213, 18.904], [3.834, 8.066, 20.783], [8.916, 9.439, 18.822], [3.828, 1.35, 22.17], [2.128, 2.948, 17.073], [3.83, 2.814, 20.775], [5.42, 1.533, 18.894], [7.332, 6.599, 22.178], [0.336, 8.07, 20.781], [0.337, 5.347, 20.589], [7.326, 2.82, 20.781], [0.444, 0.363, 18.377], [0.336, 6.603, 22.172], [2.085, 9.187, 21.074], [3.837, 5.343, 20.592], [5.567, 8.192, 17.357], [2.134, 1.536, 18.712], [0.405, 6.753, 16.723], [7.328, 1.353, 22.172], [9.088, 7.749, 22.603], [1.998, 6.716, 18.671], [3.863, 7.111, 16.995], [2.718, -0.038, 14.944], [5.49, 2.085, 14.082], [8.764, 2.463, 14.187], [7.309, 7.234, 16.986], [1.107, 0.394, 15.284], [7.141, 1.961, 17.331], [0.49, 4.17, 14.839], [1.691, 8.093, 14.987], [7.354, 0.469, 10.564], [2.717, 3.289, 13.774], [4.132, 9.68, 16.845], [0.017, 10.288, 14.441], [4.064, 0.392, 15.772], [0.438, 7.02, 15.033], [3.845, 4.249, 17.023], [7.201, 4.357, 16.917]]}, "run_times": ["melt and quench of 2 cells with the learned potential PET-MAD, 64 runs (160 atoms): 2,552 to 5,423 s each on 4 vCPUs (AMD EPYC, Intel Xeon).", "r²SCAN relaxation, 127 runs (160 atoms): 100 to 763 s each on 16 vCPUs (AMD EPYC, Intel Xeon).", "HSE06 single point, 4 runs (160 atoms): 381 to 795 s each on 16 vCPUs (AMD EPYC, Intel Xeon)."]}